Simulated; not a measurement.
{"formula": "WMo2Se6", "space_group": "P3m1", "property": "Seebeck coefficient against doping and temperature", "of": {"carriers": "electrons"}, "method": {"name": "Boltzmann equation at a constant relaxation time, on HSE06's bands with spin–orbit coupling, as our own script fitted them to its levels and r²SCAN's", "program": "The DFT code and BoltzTraP2 26.3.1", "known_error": "In our only tests with gaps over 1 eV in r²SCAN, on three oxides and TiCoSb, whose gaps reach 2.2 eV, it fell short of all 14 measured coefficients, typically by a third. Our checks add no k-points between the lines that a note describes, so a value can occasionally be off by several times what they show, above all where many bands cross near an edge, as in a supercell."}, "notes": ["Each mass is that of one parabolic band with as many electrons and the same conductivity or Seebeck coefficient.", "The values without an axis are for grains of all orientations side by side.", "While one sign of carrier conducts, the coefficient depends on how the relaxation time changes with energy, and not on its length. The second set of values has scattering in proportion to the density of states, which in doped crystals missed measurements by more, nearly always falling short, and sometimes had the wrong sign.", "The highest power factor is sought among the dopings of 10¹⁷ to 10²¹ per cm³ that give the coefficient the carriers' own sign, and leave the Fermi level within 0.5 eV of the gap.", "Doping only moves the Fermi level in the static crystal's bands, which is crude at 10²¹ per cm³. Phonon drag and polarons are left out, and whether the crystal can be so doped or so heated isn't calculated."], "caution": "The crystal's structure or ground state is in some doubt; see the notes after the results.", "values": {"net_doping_per_cm3": [1e+18, 1e+19, 1e+20, 1e+21], "seebeck_coefficient_microvolt_per_K": {"300 K": [-590, -393, -210, -66], "600 K": [-688, -490, -295, -120], "900 K": [-735, -542, -345, -159]}, "seebeck_coefficient_with_scattering_by_density_of_states_microvolt_per_K": {"300 K": [-498, -302, -131, -39], "600 K": [-615, -417, -227, -74], "900 K": [-641, -478, -283, -108]}, "seebeck_coefficient_by_axis_microvolt_per_K": {"a": {"300 K": [-604, -407, -223, -71], "600 K": [-699, -500, -305, -123], "900 K": [-739, -547, -349, -159]}, "c": {"300 K": [-546, -349, -162, -14], "600 K": [-634, -436, -241, -88], "900 K": [-705, -508, -313, -154]}}, "conductivity_over_relaxation_time_1e18_per_ohm_m_s": {"300 K": [0.043, 0.43, 4.2, 32], "600 K": [0.035, 0.35, 3.4, 28], "900 K": [0.029, 0.29, 2.9, 25]}, "conductivity_over_relaxation_time_by_axis_1e18_per_ohm_m_s": {"a": {"300 K": [0.049, 0.49, 4.9, 43], "600 K": [0.044, 0.44, 4.4, 39], "900 K": [0.038, 0.38, 3.8, 34]}, "c": {"300 K": [0.032, 0.31, 2.7, 9.0], "600 K": [0.017, 0.17, 1.5, 8.3], "900 K": [0.011, 0.11, 1.1, 7.7]}}, "undoped_seebeck_coefficient_microvolt_per_K": {"600 K": 87, "900 K": 48}, "undoped_seebeck_coefficient_with_scattering_by_density_of_states_microvolt_per_K": {"600 K": 932, "900 K": 622}, "undoped_seebeck_coefficient_by_axis_microvolt_per_K": {"a": {"600 K": 187, "900 K": 101}, "c": {"600 K": -1197, "900 K": -744}}, "undoped_conductivity_over_relaxation_time_1e18_per_ohm_m_s": {"600 K": 2.6e-05, "900 K": 0.003}, "undoped_conductivity_over_relaxation_time_by_axis_1e18_per_ohm_m_s": {"a": {"600 K": 3.6e-05, "900 K": 0.0043}, "c": {"600 K": 5.7e-06, "900 K": 0.00057}}, "undoped_carriers_of_each_sign_per_cm3": {"600 K": 320000000000000.0, "900 K": 4.5e+16}, "fermi_level_above_the_conduction_band_bottom_eV": {"300 K": [-0.1, -0.04, 0.03, 0.14], "600 K": [-0.28, -0.16, -0.04, 0.12], "900 K": [-0.48, -0.3, -0.12, 0.09]}, "conductivity_mass_in_electron_masses": {"300 K": [0.65, 0.65, 0.68, 0.89], "600 K": [0.8, 0.81, 0.82, 0.99], "900 K": [0.97, 0.97, 0.98, 1.1]}, "seebeck_mass_in_electron_masses": {"300 K": [2.1, 2.1, 2.2, 2.3], "600 K": [2.3, 2.3, 2.3, 2.2], "900 K": [2.2, 2.2, 2.2, 2.2]}, "highest_power_factor_over_relaxation_time_1e10_W_per_m_K2_s": {"300 K": 21, "600 K": 44, "900 K": 63}, "doping_at_that_power_factor_per_cm3": {"300 K": 3e+20, "600 K": 5e+20, "900 K": 9e+20}, "seebeck_coefficient_at_that_power_factor_microvolt_per_K": {"300 K": -143, "600 K": -165, "900 K": -170}, "gap_of_these_bands_eV": 1.3}, "structure": {"cell": {"a": 3.303, "c": 20.275}, "sites": [["W", "1a", 0, 0, 0], ["Mo", "1a", 0, 0, 0.3535], ["Mo", "1b", "1/3", "2/3", 0.6765], ["Se", "1a", 0, 0, 0.5947], ["Se", "1a", 0, 0, 0.7583], ["Se", "1b", "1/3", "2/3", 0.0821], ["Se", "1b", "1/3", "2/3", 0.2718], ["Se", "1b", "1/3", "2/3", 0.4353], ["Se", "1b", "1/3", "2/3", 0.9179]], "relaxed_in": "r²SCAN+rVV10", "starting_structure": "a calculated one from the Alexandria database"}, "ground_state": {"method": "r²SCAN+rVV10", "program": "dft", "energy_above_hull_meV_per_atom": 9, "magnetic_order": "none"}, "notes_on_the_results": {"notes": ["The bands are r²SCAN's, corrected by a fit to HSE06's own levels at 35 k-points. Near the edges the fit misses a point that is left out of it by about 7 meV, on average.", "The bands have a gap of 1.30 eV, against a gap of 1.04 eV in r²SCAN with spin–orbit coupling.", "The sums count the calculated bands' states within 1.2 eV of the band edges, with BoltzTraP2's limit on the Fermi function's argument (fd._FD_XMAX) set to 60. For the second set, our script finds the mean squared velocity at each energy in bins of 0.005 meV, on up to eight randomly shifted k-meshes.", "BoltzTraP2 interpolated the bands from 538 k-points that symmetry leaves distinct, and misses further points near the edges by about 1 meV. The crystal's lattice planes lie up to 20.3 Å apart, so each k-point near a band edge was put on a line of 16 across the zone, at right angles to those planes. As a check, the sums were repeated with lines of half as many, and with a Fourier series that is smoother from one line to the next, each time with other random shifts. That changes the given tables of Seebeck coefficients and conductivities by 3% or less, with a coefficient's size taken as at least 86 μV/K and at most 500.", "At 900 K and light doping, the undoped crystal's own electrons and holes shrink the second set's values. Those values then hang on the gap.", "The undoped values hang on the gap, and the coefficient above all on the assumption that electrons and holes have the same relaxation time. At 600 and 900 K they hold only for a perfect crystal, since a real one's defects can outnumber so few carriers. At 300 K so few carriers cross the gap that they aren't given.", "The remaining notes are on the crystal's structure and ground state.", "At its size, the gap in r²SCAN+rVV10 is typically 20 to 40% too narrow, by our tests, and can be under half the real one."]}, "run_times": {"this_property": ["r²SCAN single point, 2 runs (9 atoms): 16 s (98 k-points) and 16 s (242 k-points) on 4 vCPUs (AMD EPYC).", "r²SCAN single point with band energies, 2 runs (9 atoms, 98 k-points): 14 s (bands at 20 k-points) and 17 s (bands at 47 k-points) on 4 vCPUs (AMD EPYC).", "r²SCAN+SOC single point with band energies, 5 runs (9 atoms, 98 k-points): from 9 s (bands at 5 k-points) to 47 s (bands at 88 k-points) on 16 vCPUs (AMD EPYC), summing to 1.8 min.", "Gaussian-process model of a hybrid's correction to the bands, 3 runs: 1 to 2 s each on 4 vCPUs (Intel Xeon), summing to 5 s.", "HSE06+SOC single point with band energies, 2 runs (9 atoms, 25 k-points, light settings): 4.8 min (bands at 12 k-points) and 5.9 min (bands at 18 k-points) on 16 vCPUs.", "r²SCAN+SOC single point with band energies, 5 runs (9 atoms, 98 k-points): from 42 s to 72 s (both of those: bands at 84 k-points) on 16 vCPUs (Intel Xeon), summing to 4.6 min.", "BoltzTraP2, band interpolation and Boltzmann transport, 3 runs (9 atoms, 20 bands): from 36 s (274 irreducible k-points) to 2.1 min (538 irreducible k-points) on 4 vCPUs (AMD EPYC), summing to 3.8 min.", "Together these used 4.9 vCPU-hours."]}}